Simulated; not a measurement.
{"formula": "Zr3PdPtAuZn3", "space_group": "P-6", "property": "Bader charges", "method": {"name": "r²SCAN, with Bader's analysis of the density", "program": "our DFT code", "known_error": "In our tests on over 100 crystals, our DFT code's and VASP's mean charges of an element differed by 0.01 e in the median, and by about 0.3 e at most, in perchlorates, where our DFT code's match a calculation with all the electrons."}, "notes": ["A Bader charge is not an oxidation state: in a salt it's usually smaller, and in an alloy it also counts how the atoms share the space.", "Our own script averages the atoms' charges, and gives any maximum of the density on a bond between two like atoms of a non-metal or metalloid to those atoms.", "Electrons between the atoms, as in an electride, count as an atom's unless the density has a maximum there.", "The values leave out spin–orbit coupling."], "structure": {"cell": {"a": 7.266, "c": 3.457}, "sites": [["Zr", "3j", 0.068, 0.3362, 0], ["Pd", "1b", 0, 0, 0.5], ["Pt", "1d", "1/3", "2/3", 0.5], ["Au", "1e", "2/3", "1/3", 0], ["Zn", "3k", 0.3914, 0.3299, 0.5]], "relaxed_in": "r²SCAN", "starting_structure": "a calculated one from the Open Quantum Materials Database"}, "values": {"mean_charges_e": {"Zr": 1.7, "Pd": -1.6, "Pt": -1.98, "Au": -1.35, "Zn": -0.06}, "mean_basin_volumes_Å3": {"Zr": 14.2, "Pd": 22.5, "Pt": 24.7, "Au": 23.2, "Zn": 15.0}}, "ground_state": {"method": "r²SCAN", "program": "our DFT code", "energy_above_hull_meV_per_atom": 7, "magnetic_order": "none"}, "run_times": {"this_property": ["Our DFT code, r²SCAN single point with Bader charges (9 atoms, 686 k-points): 33 s on 4 vCPUs (AMD EPYC)."]}}